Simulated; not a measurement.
{"title": "Selective deposition: binding and first reactions of Si(OH)(OtBu)₃ [tris(tert-butoxy)(hydroxy)silane] on bare Ru(0001)", "notation": "A star marks what is bound to the surface. OH is hydroxo and OtBu is tert-butoxo.", "series": [{"series": "Selective deposition: Si(OH)(OtBu)₃ [tris(tert-butoxy)(hydroxy)silane] on each surface", "what_changes": "the surface"}, {"series": "Selective deposition: each precursor on bare Ru(0001)", "what_changes": "the precursor"}], "method": {"slab": "The slab was cut from the bulk crystal, with 4 atomic layers. The lowest 2 are held at the bulk's places. For this record DFT relaxed all but the 32 held atoms of the slab's 64 (Ru₆₄), in a periodic cell of 10.79 by 10.79 Å at 120° (1.01 nm²) that is 30 Å high.", "dft": "Plane-wave PAW DFT, with a cutoff of 540 eV (around which the plane waves fade out), a 3×3 mesh of k-points shifted from Γ by 0.5 and 0.5 of a step, Gaussian smearing of 0.2 eV and a dipole correction. Each gas is one molecule in a box, at the same cutoff. Structures were converged on r²SCAN+rVV10's own forces, to 0.03 eV/Å unless a doubt says otherwise, by our optimiser, in which a learned potential only chooses the next point. Each energy is then a single point with a search for lower electronic states, magnetic ones included. The values in optB88-vdW, rev-vdW-DF2 and RPBE are such single points on r²SCAN+rVV10's structures, and not those methods' own minima or saddles. RPBE has no dispersion term, so can put a state that dispersion binds, as it does a large adsorbed molecule, far too high.", "search_for_poses": "Poses of the whole molecule were proposed by the learned potential PET-MAD-S 1.6.0 and another learned potential, from 240 starts and by brief heating. DFT relaxed 6 of the lowest. The bound state is the lowest that stayed whole, of those and of the reactions' own starts, and a lower one may exist.", "search_for_reactions": "The sorts of reaction were chosen by rule, from the molecule's groups and the face's sites. Each was searched with the potential PET-MAD (PET-MAD-S 1.6, learned from r²SCAN without spin), with D3(BJ) added, from many docked starts at a few sites of each kind and from the lowest poses, by climbing from half-made bonds and by driving them. DFT followed the likeliest paths of the likeliest sorts, going by their tops and by how firmly their products are held. A product is its own path's, and a lower one may lie at another site. A saddle has a negative curvature in DFT, and was followed down on both sides. No barrier was searched for between the gas, the bound state and a path's own start. A lower path, or another reaction altogether, may exist.", "warnings": "The optimiser's points go through the program's interface for dynamics, which can warn of a trajectory's energy whenever the search jumps to an unrelated structure. A real change of electronic state at a given structure shows against its single point, and is then listed as a doubt.", "states": "All of these are r²SCAN+rVV10's, unless a key names another method. An atom's number is its place in the cell, and a bonded neighbour is any atom within about 1.3 times the sum of the covalent radii, which at a saddle can be a mere contact. Energies count from the surface before the step, with any arriving gas far away. An imaginary wavenumber is from DFT's curvature along a direction that the optimiser's model gave, so its size is a lower limit. Where a molecule has no bound empty level, its LUMO is a state of its box. A d band's centre is taken from 10 eV below the Fermi level to 5 eV above. The dipole is the whole cell's, and is positive where its positive end is on top. Lists of vibrations hold the other atoms still, and so can give a smaller imaginary one. Positions are those of the molecule and the atoms that hold it, with the vacuum along +z."}, "known_errors": ["This method's transition states missed our check against measurements: r²SCAN+rVV10 put 18 of 19, mostly of small molecules on silicon and metals, lower against the gas than experiments do, and was off by 0.38 eV on average (76% of their mean size, or 3.7 decades in a rate at 250 °C), and rev-vdW-DF2 by 0.30 eV (59%). A second check judged r²SCAN+rVV10's mean errors by pass marks that we fixed beforehand. Its measurements are mostly of small molecules, and its desorptions mostly of weakly bound ones, near 200 K. The 55 free-energy barriers to desorption from metals were 22% off, mostly too high, which passes, but is no better than guessing one value for all (rev-vdW-DF2 was 30% off, mostly too low, and misses). Without Au and Ag r²SCAN+rVV10's error is 32%, which would miss. The 31 on bare oxides and graphite were 18% off, which passes (rev-vdW-DF2 was 29% off, and misses). The 20 prefactors of desorption were 1.5 decades off, mostly too high, which only just passes, but is no better than guessing one value for all. The 16 free-energy barriers to a first reaction on metals were 26% off, mostly too low, which misses (rev-vdW-DF2 was 26% off, mostly too low, and misses). The 14 free-energy barriers to a layer's decomposition on metals were 51% off, mostly too high, which misses, and is no better than guessing one value for all (rev-vdW-DF2 was 50% off, and misses). The worst was four times too high, in a perfect layer that left its fragments no free site, and 3 more layers gave no value. The 10 chances that a precursor reacts at a collision were 4.2 decades off, too high in 8, which misses, and is no better than guessing one value for all (rev-vdW-DF2 was 4.0 decades off, too high in 8, and misses). About half of those references are our estimates from the dose that saturates a face, whereas the calculation is for its best site. The 12 chances that H₂ or CH₄ reacts at a collision with a metal were 1.6 decades off, too high in 12, which passes (rev-vdW-DF2 was 1.0 decades off, too high in 10, and passes). The 43 full layers' densities were 27% off, which misses. On metals the outcome was right for 42 of 43 molecules that react on heating, and 18 of 27 that leave whole, which misses. Another 5 of its slowest cases hadn't ended. No rate was checked for a precursor of Mo, Ru or Hf, on a native oxide, or for any precursor on a layer.", "In r²SCAN+rVV10, 39 bound states moved by 0.02 eV on average (1% of the binding), and by 0.2 eV at most. The tops of 34 fastest reactions moved by 0.11 eV (11% of the barrier): four were lower by 0.1 to 0.5 eV, and three were higher, the worst by 0.8 and 1.2 eV. Once a slower reaction's top fell by 0.5 eV, which made it the fastest. Both searches share their potentials and their rules for sites, so they can miss the same path.", "Outside the rates, energies are electronic ones, extrapolated to no smearing, with no zero-point, thermal or entropy terms and no spin–orbit coupling. They hold for this slab and coverage, and the slab's size wasn't varied for this case.", "The face is one ideal slab, without steps, defects or impurities other than any that its description names, and it carries one such molecule in each cell.", "These are calculated steps on ideal slabs, and no forecast of whether or where a film grows, even where the methods agree. A rule that we built on such steps called 22 of 50 published cases of selective deposition rightly (44%), where always saying “no selectivity” gets 25."], "doubts": ["Some of these results are doubtful; see the notes after them."], "binding": {"value": {"quantity": "adsorption energy, which is negative where it binds. With its sign turned it's the barrier to desorption, if none lies in the way of adsorption", "eV": {"r²SCAN+rVV10": -1.77, "optB88-vdW": -1.7, "rev-vdW-DF2": -1.39, "RPBE": 0.65}, "agreement": "The slab's 3 methods with dispersion agree on the sign, and span 0.38 eV, or 21% of r²SCAN+rVV10's value. RPBE, without dispersion, has the opposite sign to r²SCAN+rVV10."}, "relaxed_poses_above_the_lowest_in_r²SCAN+rVV10_eV": "0.00, 0.00, 0.07, 0.20, 0.20, 0.44. These are the relaxations' own energies, before any search for a lower magnetic state.", "held_by": "1 bond between its O and the face's Ru", "shortest_distances_Å": {"its O to the face's Ru": 2.21}, "states": {"the surface alone": {"bonded_neighbours_Å": {"Ru49": "9 Ru at 2.57 to 2.70", "Ru60": "9 Ru at 2.57 to 2.70"}, "bader_charges_e": {"Ru49": -0.06, "Ru60": -0.06}, "work_function_eV": 5.15, "d_band_centres_from_the_fermi_level_eV": {"Ru49": -1.65, "Ru60": -1.65}, "dipole_e_Å": 0.02}, "the free molecule": {"bonded_neighbours_Å": {"Si65": "O86 1.62, O72 1.62, O100 1.62, O66 1.64", "O66": "H67 0.96, Si65 1.64", "H91": "C84 1.09"}, "bader_charges_e": {"Si65": 3.33, "O66": -1.43, "H91": 0.01}, "homo_lumo_gap_eV": {"r²SCAN+rVV10": 6.26}}, "the bound molecule": {"bonded_neighbours_Å": {"Ru49": "O66 2.21, 9 Ru at 2.58 to 2.74", "Ru60": "9 Ru at 2.58 to 2.71", "Si65": "O72 1.61, O86 1.61, O100 1.62, O66 1.67", "O66": "H67 0.97, Si65 1.67, Ru49 2.21", "H91": "C84 1.10"}, "bader_charges_e": {"Ru49": 0.13, "Ru60": -0.05, "Si65": 3.32, "O66": -1.42, "H91": -0.02, "sum over the atoms from the gas": -0.07}, "work_function_eV": 3.73, "dipole_e_Å": 0.81}}, "vibrations": {"method": "r²SCAN+rVV10, harmonic, with imaginary wavenumbers written as negative", "moving_atoms": "C12H28O4Si", "zero_point_energy_less_the_reactants_eV": -0.06, "wavenumbers_per_cm": [3648, 3108, 3107, 3106, 3105, 3104, 3101, 3101, 3098, 3095, 3094, 3093, 3088, 3078, 3072, 3067, 3064, 3056, 3050, 3022, 3019, 3017, 3000, 3000, 2991, 2978, 2971, 2917, 1507, 1500, 1493, 1489, 1487, 1485, 1485, 1480, 1473, 1471, 1469, 1468, 1461, 1457, 1455, 1454, 1441, 1426, 1407, 1404, 1400, 1380, 1378, 1376, 1374, 1372, 1358, 1262, 1259, 1258, 1255, 1250, 1246, 1202, 1189, 1185, 1071, 1059, 1050, 1046, 1039, 1038, 1037, 1031, 1016, 961, 954, 947, 943, 919, 917, 915, 913, 912, 907, 843, 833, 830, 795, 710, 700, 626, 511, 508, 481, 473, 466, 456, 426, 419, 410, 379, 367, 359, 353, 344, 332, 324, 316, 303, 298, 291, 283, 280, 269, 248, 246, 231, 220, 218, 203, 202, 161, 138, 123, 88, 67, 64, 61, 50, 49, 46, 41, 32, 17, 14, 10]}, "positions_Å": "Ru49 1.34 0.78 12.32; Ru60 -2.70 -1.56 12.31; Si65 0.59 0.88 15.93; O66 1.48 0.94 14.52; H67 2.37 1.33 14.61; C68 2.14 3.63 16.24; C69 0.77 3.50 16.90; C70 0.90 3.34 18.41; C71 -0.11 4.69 16.53; O72 0.08 2.33 16.39; H73 2.64 4.54 16.59; H74 2.05 3.70 15.16; H75 2.79 2.78 16.50; H76 1.39 4.21 18.84; H77 -0.09 3.24 18.86; H78 1.48 2.45 18.65; H79 -1.11 4.55 16.95; H80 0.32 5.61 16.93; H81 -0.20 4.78 15.45; C82 -1.56 -0.36 17.76; C83 -1.89 -0.27 16.27; C84 -2.42 -1.61 15.77; C85 -2.89 0.84 16.00; O86 -0.68 -0.01 15.50; H87 -0.83 -1.15 17.95; H88 -1.16 0.59 18.13; H89 -2.47 -0.59 18.32; H90 -1.67 -2.39 15.87; H91 -2.69 -1.53 14.71; H92 -3.32 -1.90 16.32; H93 -3.83 0.65 16.51; H94 -3.09 0.91 14.93; H95 -2.49 1.81 16.33; C96 2.62 -1.33 18.45; C97 2.47 -0.88 17.00; C98 3.81 -0.42 16.44; C99 1.88 -1.99 16.15; O100 1.57 0.27 17.07; H101 3.05 -0.53 19.05; H102 1.65 -1.61 18.87; H103 3.29 -2.20 18.50; H104 4.17 0.46 16.99; H105 4.55 -1.22 16.53; H106 3.74 -0.17 15.38; H107 1.73 -1.66 15.11; H108 0.91 -2.32 16.54; H109 2.56 -2.84 16.12"}, "reactions": [{"sort": "scission of its O–H bond", "equation": "Si(OH)(OtBu)₃ → C₁₂H₂₇O₄Si* + H*, by O–H scission", "reacting_bonds": {"where_the_path's_search_began": "with the molecule's H brought to a Ru atom bonded to nine Ru, and its O to a Ru atom bonded to nine Ru", "bonds_to_break": ["O66–H67"], "pairs_that_the_search_drew_together": ["H67–Ru51", "O66–Ru56"]}, "outcome": "One saddle was found on the path. The product has a lower form, which a learned potential found and DFT relaxed, and the way to it wasn't calculated. The reaction energy is that form's.", "doubts": ["Some of these results are doubtful; see the notes after them."], "values": [{"quantity": "barrier, from the bound molecule to the highest saddle", "eV": {"r²SCAN+rVV10": 0.45, "optB88-vdW": 0.61, "rev-vdW-DF2": 0.53, "RPBE": 1.05}, "agreement": "The slab's 3 methods with dispersion span 0.16 eV, or 36% of r²SCAN+rVV10's value."}, {"quantity": "energy of the highest saddle, from the reactants apart", "eV": {"r²SCAN+rVV10": -1.32, "optB88-vdW": -1.09, "rev-vdW-DF2": -0.86, "RPBE": 1.7}, "agreement": "The slab's 3 methods with dispersion agree on the sign, and span 0.46 eV, or 35% of r²SCAN+rVV10's value. RPBE, without dispersion, has the opposite sign to r²SCAN+rVV10."}, {"quantity": "reaction energy with all the products on the surface, from the reactants apart", "eV": {"r²SCAN+rVV10": -2.84, "optB88-vdW": -2.47, "rev-vdW-DF2": -2.23, "RPBE": 0.59}, "agreement": "The slab's 3 methods with dispersion agree on the sign, and span 0.61 eV, or 21% of r²SCAN+rVV10's value. RPBE, without dispersion, has the opposite sign to r²SCAN+rVV10."}], "states": [{"state": "the path's start", "is": "a minimum", "energy_eV": -1.77, "lengths_Å": {"O66–H67": 0.97, "H67–Ru51": 3.87, "O66–Ru56": 2.21}, "bonded_neighbours_Å": {"Ru51": "9 Ru at 2.55 to 2.73", "Ru56": "O66 2.21, 9 Ru at 2.59 to 2.73", "O66": "H67 0.97, Si65 1.66, Ru56 2.21", "H67": "O66 0.97"}, "bader_charges_e": {"Ru51": -0.06, "Ru56": 0.13, "O66": -1.43, "H67": 0.6, "sum over the atoms from the gas": -0.07}, "work_function_eV": 3.67, "dipole_e_Å": 0.84}, {"state": "the saddle", "is": "a saddle", "energy_eV": -1.32, "lengths_Å": {"O66–H67": 1.31, "H67–Ru51": 2.01, "O66–Ru56": 2.13}, "imaginary_wavenumber_per_cm": 1261, "bonded_neighbours_Å": {"Ru51": "H67 2.01, 9 Ru at 2.54 to 2.76", "Ru56": "O66 2.13, 9 Ru at 2.57 to 2.76", "O66": "Si65 1.62, Ru56 2.13", "H67": "Ru55 1.98, Ru51 2.01"}, "bader_charges_e": {"Ru51": -0.02, "Ru56": 0.19, "O66": -1.39, "H67": 0.18, "sum over the atoms from the gas": -0.43}, "work_function_eV": 3.77, "dipole_e_Å": 0.78, "other_bonds_since_the_reactants": "Ru55–H67 formed"}, {"state": "the path's end", "is": "a minimum", "energy_eV": -2.38, "lengths_Å": {"O66–H67": 3.04, "H67–Ru51": 1.91, "O66–Ru56": 1.98}, "bonded_neighbours_Å": {"Ru51": "H67 1.91, 9 Ru at 2.55 to 2.75", "Ru56": "O66 1.98, 9 Ru at 2.57 to 2.74", "O66": "Si65 1.59, Ru56 1.98", "H67": "Ru50 1.84, Ru55 1.91, Ru51 1.91"}, "bader_charges_e": {"Ru51": 0.07, "Ru56": 0.29, "O66": -1.43, "H67": -0.29, "sum over the atoms from the gas": -0.91}, "work_function_eV": 3.9, "dipole_e_Å": 0.7, "other_bonds_since_the_reactants": "Ru50–H67 and Ru55–H67 formed"}, {"state": "the settled product", "bonded_neighbours_Å": {"Ru51": "O66 2.16, 9 Ru at 2.58 to 2.74", "Ru56": "O66 2.14, 9 Ru at 2.57 to 2.75", "O66": "Si65 1.62, Ru56 2.14, Ru51 2.16", "H67": "Ru61 1.88, Ru50 1.90, Ru62 1.91"}, "bader_charges_e": {"Ru51": 0.15, "Ru56": 0.14, "O66": -1.42, "H67": -0.3}, "work_function_eV": 3.67, "dipole_e_Å": 0.82}], "vibrations_at_its_top": {"method": "r²SCAN+rVV10, harmonic, with imaginary wavenumbers written as negative", "moving_atoms": "C12H28O4Si", "zero_point_energy_less_the_reactants_eV": -0.28, "wavenumbers_per_cm": [3127, 3114, 3110, 3107, 3105, 3104, 3102, 3098, 3096, 3092, 3090, 3089, 3085, 3077, 3069, 3054, 3053, 3046, 3031, 3022, 3019, 3008, 2999, 2992, 2961, 2861, 2689, 1505, 1500, 1495, 1488, 1485, 1483, 1478, 1477, 1472, 1470, 1468, 1465, 1458, 1458, 1454, 1450, 1430, 1419, 1405, 1402, 1398, 1379, 1376, 1375, 1367, 1361, 1317, 1261, 1259, 1253, 1250, 1248, 1235, 1201, 1191, 1163, 1064, 1048, 1047, 1046, 1042, 1038, 1018, 1008, 952, 949, 943, 938, 931, 917, 916, 915, 914, 912, 890, 851, 833, 817, 799, 707, 692, 637, 588, 526, 509, 486, 474, 473, 459, 434, 425, 419, 394, 369, 362, 356, 353, 345, 340, 317, 301, 294, 287, 285, 284, 269, 263, 234, 228, 217, 215, 207, 188, 150, 144, 111, 86, 82, 79, 71, 59, 55, 49, 45, 31, 28, 22, -1263]}, "positions_Å": {"the saddle": "Ru51 -1.36 5.40 12.31; Ru55 1.37 5.40 12.31; Ru56 0.00 7.80 12.30; Si65 -1.16 7.28 15.53; O66 -0.08 7.16 14.33; H67 0.02 6.07 13.61; C68 -2.05 3.54 16.38; C69 -1.21 4.76 16.75; C70 -1.35 5.08 18.24; C71 0.24 4.55 16.37; O72 -1.78 5.86 16.01; H73 -1.72 2.66 16.93; H74 -1.96 3.34 15.31; H75 -3.10 3.72 16.61; H76 -0.96 4.25 18.84; H77 -0.79 5.98 18.48; H78 -2.40 5.23 18.49; H79 0.84 5.43 16.59; H80 0.66 3.70 16.93; H81 0.33 4.32 15.30; C82 0.59 9.58 18.23; C83 0.58 9.04 16.80; C84 0.20 10.14 15.82; C85 1.93 8.44 16.44; O86 -0.43 8.00 16.80; H87 -0.38 10.00 18.49; H88 0.82 8.78 18.93; H89 1.34 10.37 18.33; H90 -0.78 10.57 16.06; H91 0.16 9.75 14.79; H92 0.94 10.94 15.83; H93 2.70 9.21 16.49; H94 1.92 8.03 15.43; H95 2.19 7.64 17.15; C96 -4.70 7.44 15.57; C97 -3.63 8.51 15.74; C98 -4.10 9.86 15.20; C99 -3.28 8.67 17.21; O100 -2.46 8.12 14.94; H101 -4.93 7.29 14.51; H102 -4.35 6.48 15.96; H103 -5.63 7.73 16.08; H104 -4.62 9.70 14.23; H105 -4.87 10.30 15.84; H106 -3.27 10.56 15.10; H107 -2.54 9.45 17.37; H108 -2.91 7.74 17.64; H109 -4.19 8.95 17.75", "the settled product": "Ru50 0.01 3.11 12.31; Ru51 -1.33 5.48 12.31; Ru56 -0.01 7.76 12.29; Ru61 4.02 10.11 12.31; Ru62 -2.72 3.12 12.32; Si65 -1.26 6.87 15.32; O66 -0.42 6.51 13.98; H67 -1.35 2.32 13.38; C68 -2.39 3.31 16.49; C69 -1.42 4.47 16.70; C70 -1.35 4.85 18.18; C71 -0.04 4.12 16.16; O72 -1.99 5.59 15.98; H73 -2.05 2.42 17.01; H74 -2.48 3.09 15.42; H75 -3.39 3.58 16.86; H76 -0.69 5.71 18.31; H77 -2.35 5.11 18.55; H78 -0.97 4.02 18.77; H79 0.65 4.95 16.28; H80 0.36 3.26 16.70; H81 -0.10 3.86 15.10; C82 1.03 8.78 17.94; C83 0.78 8.49 16.47; C84 0.36 9.75 15.73; C85 2.01 7.87 15.83; O86 -0.30 7.52 16.46; H87 0.14 9.19 18.41; H88 1.31 7.87 18.47; H89 1.84 9.51 18.04; H90 -0.51 10.21 16.20; H91 0.10 9.52 14.69; H92 1.17 10.48 15.72; H93 2.84 8.58 15.83; H94 1.81 7.59 14.78; H95 2.32 6.96 16.36; C96 -4.72 7.38 15.64; C97 -3.56 8.36 15.72; C98 -3.96 9.74 15.23; C99 -3.07 8.47 17.16; O100 -2.49 7.88 14.83; H101 -4.40 6.38 15.94; H102 -5.55 7.71 16.27; H103 -5.10 7.31 14.60; H104 -3.09 10.39 15.11; H105 -4.52 9.64 14.27; H106 -4.67 10.21 15.91; H107 -2.25 9.18 17.25; H108 -2.75 7.51 17.55; H109 -3.90 8.83 17.77"}, "notes_on_the_results": {"doubts": ["In the saddle the molecule comes within 2.6 Å of its periodic image, so the values are those of a crowded layer."]}}, {"sort": "scission of its Si–OtBu bond", "equation": "Si(OH)(OtBu)₃ → Si(OH)(OtBu)₂* + OtBu*", "reacting_bonds": {"where_the_path's_search_began": "with the molecule's Si brought to a Ru atom bonded to nine Ru, and its O to a Ru atom bonded to nine Ru", "bonds_to_break": ["Si65–O72"], "pairs_that_the_search_drew_together": ["Si65–Ru49", "O72–Ru64"]}, "outcome": "One saddle was found on the path. The product has a lower form, which a learned potential found and DFT relaxed, and the way to it wasn't calculated. The reaction energy is that form's.", "doubts": ["Some of these results are doubtful; see the notes after them."], "values": [{"quantity": "barrier, from the bound molecule to the highest saddle", "eV": {"r²SCAN+rVV10": 0.34, "optB88-vdW": 0.69, "rev-vdW-DF2": 0.48, "RPBE": 1.91}, "agreement": "The slab's 3 methods with dispersion span 0.35 eV, or 103% of r²SCAN+rVV10's value."}, {"quantity": "energy of the highest saddle, from the reactants apart", "eV": {"r²SCAN+rVV10": -1.43, "optB88-vdW": -1.01, "rev-vdW-DF2": -0.91, "RPBE": 2.56}, "agreement": "The slab's 3 methods with dispersion agree on the sign, and span 0.52 eV, or 36% of r²SCAN+rVV10's value. RPBE, without dispersion, has the opposite sign to r²SCAN+rVV10."}, {"quantity": "reaction energy with all the products on the surface, from the reactants apart", "eV": {"r²SCAN+rVV10": -2.63, "optB88-vdW": -2.22, "rev-vdW-DF2": -2.08, "RPBE": 1.05}, "agreement": "The slab's 3 methods with dispersion agree on the sign, and span 0.55 eV, or 21% of r²SCAN+rVV10's value. RPBE, without dispersion, has the opposite sign to r²SCAN+rVV10."}], "states": [{"state": "the saddle", "is": "a saddle", "energy_eV": -1.43, "lengths_Å": {"Si65–O72": 2.06, "Si65–Ru49": 2.4, "O72–Ru64": 2.14}, "imaginary_wavenumber_per_cm": 80, "bonded_neighbours_Å": {"Ru49": "Si65 2.40, 9 Ru at 2.57 to 2.75", "Ru64": "O72 2.14, 9 Ru at 2.60 to 2.78", "Si65": "O86 1.65, O100 1.71, O66 1.88, O72 2.06, Ru49 2.40", "O72": "C69 1.44, Si65 2.06, Ru64 2.14"}, "bader_charges_e": {"Ru49": -0.23, "Ru64": 0.21, "Si65": 2.51, "O72": -1.18, "sum over the atoms from the gas": -0.53}, "work_function_eV": 3.52, "dipole_e_Å": 0.9, "other_bonds_since_the_reactants": "Ru50–O66, Ru61–O100 and Ru62–H104 formed"}, {"state": "the settled product", "bonded_neighbours_Å": {"Ru49": "Si65 2.35, 9 Ru at 2.60 to 2.73", "Ru64": "9 Ru at 2.54 to 2.73", "Si65": "O86 1.64, O100 1.69, O66 1.73, Ru49 2.35", "O72": "C69 1.46, Ru51 2.13, Ru63 2.14, Ru52 2.18"}, "bader_charges_e": {"Ru49": -0.3, "Ru64": -0.02, "Si65": 2.41, "O72": -1.07}, "work_function_eV": 3.38, "dipole_e_Å": 0.99}], "notes_on_the_results": {"doubts": ["In the saddle the molecule comes within 2.3 Å of its periodic image, so the values are those of a crowded layer."]}}, {"sort": "scission of its Si–OH bond", "equation": "Si(OH)(OtBu)₃ → Si(OtBu)₃* + OH*", "reacting_bonds": {"where_the_path's_search_began": "with the molecule's Si brought to a Ru atom bonded to nine Ru, and its O to a Ru atom bonded to nine Ru", "bonds_to_break": ["Si65–O66"], "pairs_that_the_search_drew_together": ["Si65–Ru55", "O66–Ru51"]}, "outcome": "One saddle was found on the path. The product has a lower form, which a learned potential found and DFT relaxed, and the way to it wasn't calculated. The reaction energy is that form's.", "doubts": ["Some of these results are doubtful; see the notes after them."], "values": [{"quantity": "barrier, from the bound molecule to the highest saddle", "eV": {"r²SCAN+rVV10": 0.84, "optB88-vdW": 1.08, "rev-vdW-DF2": 0.95, "RPBE": 1.91}, "agreement": "The slab's 3 methods with dispersion span 0.24 eV, or 29% of r²SCAN+rVV10's value."}, {"quantity": "energy of the highest saddle, from the reactants apart", "eV": {"r²SCAN+rVV10": -0.93, "optB88-vdW": -0.62, "rev-vdW-DF2": -0.44, "RPBE": 2.56}, "agreement": "The slab's 3 methods with dispersion agree on the sign, and span 0.49 eV, or 53% of r²SCAN+rVV10's value. RPBE, without dispersion, has the opposite sign to r²SCAN+rVV10."}, {"quantity": "reaction energy with all the products on the surface, from the reactants apart", "eV": {"r²SCAN+rVV10": -2.1, "optB88-vdW": -1.7, "rev-vdW-DF2": -1.57, "RPBE": 1.68}, "agreement": "The slab's 3 methods with dispersion agree on the sign, and span 0.53 eV, or 25% of r²SCAN+rVV10's value. RPBE, without dispersion, has the opposite sign to r²SCAN+rVV10."}], "states": [{"state": "the saddle", "is": "a saddle", "energy_eV": -0.93, "lengths_Å": {"Si65–O66": 1.75, "Si65–Ru55": 2.72, "O66–Ru51": 3.15}, "imaginary_wavenumber_per_cm": 92, "bonded_neighbours_Å": {"Ru51": "9 Ru at 2.54 to 2.74", "Ru55": "O66 2.15, 9 Ru at 2.63 to 2.75", "Si65": "O72 1.64, O86 1.64, O100 1.72, O66 1.75", "O66": "H67 0.97, Si65 1.75, Ru55 2.15"}, "bader_charges_e": {"Ru51": -0.02, "Ru55": -0.03, "Si65": 3.06, "O66": -1.38, "sum over the atoms from the gas": -0.23}, "work_function_eV": 3.4, "dipole_e_Å": 0.97, "other_bonds_since_the_reactants": "Ru60–O100 formed"}, {"state": "the settled product", "bonded_neighbours_Å": {"Ru51": "O66 2.12, 9 Ru at 2.55 to 2.78", "Ru55": "9 Ru at 2.56 to 2.76, Si65 2.99", "Si65": "O100 1.65, O72 1.71, O86 1.72, Ru60 2.37, Ru55 2.99", "O66": "H67 0.98, Ru51 2.12, Ru50 2.16"}, "bader_charges_e": {"Ru51": 0.18, "Ru55": 0.07, "Si65": 2.38, "O66": -1.12}, "work_function_eV": 3.38, "dipole_e_Å": 0.98}], "notes_on_the_results": {"doubts": ["Another proposed path, which might be lower, came to nothing in DFT. It reacted in another way first.", "In the saddle the molecule comes within 2.7 Å of its periodic image, so the values are those of a crowded layer."]}}], "other_sorts_that_were_searched": [{"sort": "scission of one of its C–H bonds", "equation": "Si(OH)(OtBu)₃ → C₁₂H₂₇O₄Si* + H*, by C–H scission", "outcome": "The potential ranked it behind those above, so DFT didn't follow it."}], "rates": {"about": "Rates are by transition-state theory, from each named method's energies on r²SCAN+rVV10's structures, with a value for each temperature. The spread is the range of the methods' logarithms. rev-vdW-DF2 and optB88-vdW are close kin, so their agreement shows little. Gases are ideal, with their translation, rigid rotation, symmetry number and spin. Calculated vibrations are r²SCAN+rVV10's harmonic ones, of the whole molecule and of the surface's light atoms that it engages. A small imaginary one counts as real, and any under 50 cm⁻¹ is raised to that. Estimated vibrations come from a rule of ours, which turns a gas's rigid motions into soft vibrations and is fitted to calculated ones, so their prefactors are only typical ones. On 919 calculated states, most of them outside that fit, it misses the free energy's thermal part by 12% on average (about 13-fold in a rate at 280 °C), and by far more with bulky ligands, so it's shifted to match a like calculated state where there is one. Every site is taken to cover 0.2 nm², to match the calculated one, to ignore its neighbours and to trap each molecule that strikes it while it's empty. Desorption follows from that by detailed balance. “At once” marks a constant over kT/h, about 10¹³ s⁻¹, where this theory fails and no spread is given. A reaction's rate is how fast an unreacted site is converted for good, if that were its only reaction. A product can fall back until its by-product leaves, or until a further step uses it up, which is assumed to take a second. Only the time that a site spends unreacted is counted, so a rate can exceed that step's. An H atom that splits off an arriving molecule on a metal is assumed not to return. The rate includes the wait for a molecule, so it can't exceed the collisions, and methods that all reach that limit may still differ on the barrier. Tunnelling, other conformers and a weakly bound molecule's free gliding are left out, so the spread isn't the whole error. These are single steps on an ideal face, and not rates of growth.", "celsius": [150, 250, 350, 450], "gas_pressure_Pa": 10, "log10_collisions_with_a_site_per_second": [4.2, 4.2, 4.1, 4.1], "the_whole_molecule": {"vibrations": "calculated", "entropy_of_adsorption_J_per_mol_K_at_250_C_and_1_bar": -199, "desorption": {"log10_prefactor_per_second_at_250_C": 18.3, "arrhenius_activation_energy_eV_at_250_C": {"r²SCAN+rVV10": 1.73, "rev-vdW-DF2": 1.35, "optB88-vdW": 1.66}, "log10_rate_constant_per_second": {"r²SCAN+rVV10": [-2.4, 1.6, 4.3, 6.2], "rev-vdW-DF2": [2.1, 5.3, 7.3, 8.8], "optB88-vdW": [-1.5, 2.3, 4.8, 6.7], "spread": [4.5, 3.7, 3.0, 2.6]}}, "log10_share_of_sites_taken_if_it_did_not_react": {"r²SCAN+rVV10": [0.0, 0.0, -0.4, -2.1], "rev-vdW-DF2": [0.0, -1.1, -3.2, -4.7], "optB88-vdW": [0.0, 0.0, -0.8, -2.6], "spread": [0.0, 1.1, 2.8, 2.6]}}, "reactions": [{"equation": "Si(OH)(OtBu)₃ → C₁₂H₂₇O₄Si* + H*, by O–H scission", "vibrations": "calculated and estimated", "over_its_transition_state_from_the_bound_molecule": {"log10_prefactor_per_second_at_250_C": 12.1, "arrhenius_activation_energy_eV_at_250_C": {"r²SCAN+rVV10": 0.25, "rev-vdW-DF2": 0.32, "optB88-vdW": 0.4}, "log10_rate_constant_per_second": {"r²SCAN+rVV10": [9.2, 9.7, 10.1, 10.4], "rev-vdW-DF2": [8.3, 9.0, 9.5, 9.9], "optB88-vdW": [7.3, 8.2, 8.9, 9.3], "spread": [1.9, 1.5, 1.2, 1.1]}}, "log10_reverse_rate_constant_per_second": {"r²SCAN+rVV10": [-2.8, 0.4, 2.5, 4.1], "rev-vdW-DF2": [-0.9, 1.9, 3.8, 5.2], "optB88-vdW": [-1.1, 1.8, 3.7, 5.1], "spread": [1.9, 1.5, 1.3, 1.1]}, "log10_chance_that_a_colliding_molecule_reacts_before_it_leaves": {"r²SCAN+rVV10": [0.0, 0.0, 0.0, 0.0], "rev-vdW-DF2": [0.0, 0.0, 0.0, 0.0], "optB88-vdW": [0.0, 0.0, 0.0, 0.0], "spread": [0.0, 0.0, 0.0, 0.0]}, "log10_rate_per_site_per_second_if_it_were_the_only_reaction": {"r²SCAN+rVV10": [4.2, 4.2, 4.1, 4.1], "rev-vdW-DF2": [4.2, 4.2, 4.1, 4.0], "optB88-vdW": [4.2, 4.2, 4.1, 4.1], "spread": [0.0, 0.0, 0.0, 0.1]}}, {"equation": "Si(OH)(OtBu)₃ → Si(OH)(OtBu)₂* + OtBu*", "note": "By r²SCAN+rVV10 at 450 °C its product mostly falls back, so its rate rests on the assumed further step, and would be higher if that is quicker, as when its parts move apart on the metal or one of them desorbs.", "vibrations": "calculated", "over_its_transition_state_from_the_bound_molecule": {"log10_prefactor_per_second_at_250_C": 10.3, "log10_rate_constant_per_second": {"r²SCAN+rVV10": [7.5, 8.0, 8.4, 8.7], "rev-vdW-DF2": [5.9, 6.7, 7.3, 7.7], "optB88-vdW": [3.3, 4.7, 5.6, 6.2], "spread": [4.2, 3.3, 2.8, 2.5]}}, "log10_rate_per_site_per_second_if_it_were_the_only_reaction": {"r²SCAN+rVV10": [4.2, 4.2, 4.1, 2.4], "rev-vdW-DF2": [4.2, 3.8, 0.9, -1.4], "optB88-vdW": [3.3, 3.5, 2.0, -0.4], "spread": [0.9, 0.7, 3.2, 3.8]}}, {"equation": "Si(OH)(OtBu)₃ → Si(OtBu)₃* + OH*", "note": "By r²SCAN+rVV10 at 250 °C its product mostly falls back, so its rate rests on the assumed further step, and would be higher if that is quicker, as when its parts move apart on the metal or one of them desorbs.", "vibrations": "calculated and estimated", "over_its_transition_state_from_the_bound_molecule": {"log10_prefactor_per_second_at_250_C": 10.3, "log10_rate_constant_per_second": {"r²SCAN+rVV10": [1.6, 3.2, 4.4, 5.2], "rev-vdW-DF2": [0.3, 2.2, 3.5, 4.5], "optB88-vdW": [-1.3, 0.9, 2.5, 3.6], "spread": [2.9, 2.3, 1.9, 1.6]}}, "log10_rate_per_site_per_second_if_it_were_the_only_reaction": {"r²SCAN+rVV10": [1.5, 1.8, 0.9, -1.2], "rev-vdW-DF2": [0.2, -0.8, -3.2, -4.9], "optB88-vdW": [-1.6, -1.4, -2.2, -4.0], "spread": [3.1, 3.2, 4.1, 3.7]}}]}, "notes_on_the_results": {"doubts": ["The bound molecule comes within 2.6 Å of its periodic image, so its energy includes that contact."]}, "run_times": ["placing of the adsorbate's starts, by geometry alone: 11 s on 4 vCPUs (AMD EPYC).", "relaxations with a learned potential, and not DFT, 2 runs (109 atoms): 5 to 57 s each on one shared H100.", "anneals by molecular dynamics, and relaxations with a learned potential, and not DFT, 4 runs (109 atoms): 36 to 65 s each on one shared H100.", "search for poses with the learned potential PET-MAD-S 1.6.0 and D3 (109 atoms): 1,529 s on 16 vCPUs (AMD EPYC).", "r²SCAN+rVV10 relaxation, with the learned potential PET-MAD choosing the steps, 10 runs (64 to 109 atoms): 83 to 874 s each on 16 vCPUs (AMD EPYC, Intel Xeon).", "r²SCAN+rVV10 single point, with a search for lower electronic states, 14 runs (64 to 109 atoms): 583 to 2,768 s each on 16 vCPUs (AMD EPYC, Intel Xeon).", "r²SCAN+rVV10 relaxation of a molecule in the DFT code, with the learned potential PET-MAD choosing the steps (45 atoms): 44 s on 16 vCPUs (AMD EPYC).", "r²SCAN+rVV10 single point of a molecule in the DFT code, with a search for lower electronic states (45 atoms): 35 s on 16 vCPUs (AMD EPYC).", "search for the step's paths with the learned potential PET-MAD and D3(BJ), 4 runs (109 atoms): 1,604 to 4,215 s each on 16 vCPUs (AMD EPYC, Intel Xeon).", "r²SCAN+rVV10 search for saddles and their ends in the DFT code, with the learned potential PET-MAD choosing the steps, 3 runs (109 atoms): 3,089 to 9,162 s each on 32 vCPUs (AMD EPYC, Intel Xeon).", "rev-vdW-DF2 single point, with a search for lower electronic states, 5 runs (64 to 109 atoms): 313 to 1,183 s each on 16 vCPUs (AMD EPYC, Intel Xeon).", "optB88-vdW single point, with a search for lower electronic states, 5 runs (64 to 109 atoms): 473 to 1,235 s each on 16 vCPUs (AMD EPYC, Intel Xeon).", "RPBE single point, with a search for lower electronic states, 5 runs (64 to 109 atoms): 231 to 1,252 s each on 16 vCPUs (AMD EPYC, Intel Xeon).", "rev-vdW-DF2 single point of a molecule in the DFT code, with a search for lower electronic states (45 atoms): 49 s on 16 vCPUs (Intel Xeon).", "optB88-vdW single point of a molecule in the DFT code, with a search for lower electronic states (45 atoms): 41 s on 16 vCPUs (Intel Xeon).", "RPBE single point of a molecule in the DFT code, with a search for lower electronic states (45 atoms): 22 s on 16 vCPUs (AMD EPYC).", "rev-vdW-DF2 single points on 3 structures in the DFT code, with a search for lower electronic states, 3 runs (109 atoms): 1,218 to 6,069 s each on 16 vCPUs (AMD EPYC, Intel Xeon).", "optB88-vdW single points on 3 structures in the DFT code, with a search for lower electronic states, 3 runs (109 atoms): 1,314 to 2,221 s each on 16 vCPUs (AMD EPYC, Intel Xeon).", "RPBE single points on 3 structures in the DFT code, with a search for lower electronic states, 3 runs (109 atoms): 1,040 to 1,329 s each on 16 vCPUs (AMD EPYC).", "r²SCAN+rVV10 force constants by finite differences in the DFT code, 18 runs (45 to 109 atoms): 1,158 to 14,748 s each on 16 vCPUs (AMD EPYC, Intel Xeon)."]}